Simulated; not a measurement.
{"material": "amorphous Al₀.₈Ga₀.₂O₁.₅ on 4H-SiC", "family": "amorphous insulators on GaN and silicon carbide", "design": {"channel": "4H-SiC", "host": "Al", "guest": "Ga", "share": 0.2, "nitrogen": 0}, "what": "one periodic stack of amorphous Al₀.₈Ga₀.₂O₁.₅ and 4H-SiC(0001), with two interfaces", "formula": "Al37Ga9C120H24O81Si120", "method": "Quenched from the melt with the learned potential PET-MAD, and partly relaxed in r²SCAN with the channel's inner planes held. The barriers use this stack's line-up, HSE06 edges for the channel, and dielectric-dependent PBE0 edges for the vibrating glass. The channel is two mirrored halves, whose backs are capped with hydrogen and face each other across a gap.", "check_against_measurements": {"summary": "Barriers for holes were compared with 18 photoemission values from three groups, mostly of simple oxides on GaN. A change of insulator within one group's values was 0.63 eV off, against 1.03 eV for predicting no change, but among the metal oxides alone it was hardly better than predicting no change. Barriers for electrons failed the same check (1.6 eV off, no better than no change), and oxynitrides, the interface's own dipole and the other properties are unchecked.", "properties": {"barrier for holes": {"bar": "missed, with an error in a change of 0.63 eV, where 0.5 was allowed and predicting no change gives 1.03", "least_change_taken_as_resolved": "0.65 eV"}}, "failed": {"barrier for electrons": "an error in a change of 1.63 eV, against a bar of 0.50 and 1.60 for predicting no change"}}, "known_limit": "Against 12 measured cases on GaN and SiC, ten of this method's conduction edges were within about 0.8 eV, as often high as low. MgO's was about 3 eV too low, and that of an oxide of Al and Ti 1.5 eV too high. So a change in the barrier for electrons between insulators was no better than predicting none.", "caveats": ["By our own rule, a cell is partly crystallised if its cations' strongest Bragg peak is over half a perfect crystal's. Glassy ones have 0.15 to 0.4 of it, and some lie between.", "The hybrid's gaps of these glasses can miss those of real films by about 2 eV either way. Silica's is 9.9 eV against a measured 8.9 (Afanas'ev and Stesmans, 2000), and MgO's barriers on GaN are 2.3 eV for holes and 0.1 for electrons, against a measured 1.2 and 2.8 (Supardan and colleagues, 2019)."], "against_photoemission": "This very pair wasn't compared. In the check's Al₂O₃ on 4H-SiC, the insulator's conduction edge over the channel's valence edge is 0.82 eV below one group's measured value, and the barrier for holes is 0.71 eV above one group's measured value. This design may miss by another amount.", "quench_ps": 13.8, "partly_crystallised": false, "strongest_bragg_peak_of_the_cations": 0.231, "barriers_ev": {"electrons": 0.53, "holes": 2.934}, "r2scan_gap_at_one_k_point_ev": 2.768, "largest_force_left_ev_angstrom": 0.112, "structure_from_learned_potential": {"lattice_angstrom": [[9.228, 5.328, 0.0], [-9.228, 5.328, 0.0], [0.0, 0.0, 44.442]], "sites_fractional": [["Si", 0.0045, 0.5091, 0.6174], ["Si", 0.1755, 0.8402, 0.6157], ["Si", 0.0011, 0.0112, 0.6175], ["Si", 0.1623, 0.3394, 0.6175], ["Si", 0.3378, 0.672, 0.6159], ["Si", 0.3291, 0.169, 0.6189], ["Si", 0.504, 0.502, 0.6168], ["Si", 0.6692, 0.8339, 0.6159], ["Si", 0.5051, 0.0016, 0.617], ["Si", 0.6672, 0.3392, 0.6176], ["Si", 0.8389, 0.6689, 0.6182], ["Si", 0.8323, 0.1702, 0.6156], ["C", 0.1713, 0.6716, 0.6017], ["C", 0.3397, 0.0067, 0.6031], ["C", 0.167, 0.1738, 0.6028], ["C", 0.335, 0.5026, 0.6037], ["C", 0.5035, 0.8357, 0.6018], ["C", 0.4979, 0.3337, 0.6032], ["C", 0.6716, 0.6686, 0.6029], ["C", 0.833, 0.0025, 0.6021], ["C", 0.6663, 0.1706, 0.603], ["C", 0.8364, 0.5041, 0.6027], ["C", 0.004, 0.8398, 0.6047], ["C", 0.9982, 0.3385, 0.6024], ["Si", 0.1673, 0.6673, 0.5597], ["Si", 0.3349, 0.0016, 0.5603], ["Si", 0.1669, 0.1683, 0.5604], ["Si", 0.3334, 0.4999, 0.5604], ["Si", 0.5003, 0.8337, 0.5597], ["Si", 0.499, 0.3329, 0.5606], ["Si", 0.6679, 0.6668, 0.5602], ["Si", 0.8334, 0.0003, 0.5599], ["Si", 0.6662, 0.1674, 0.5602], ["Si", 0.8339, 0.5007, 0.5604], ["Si", 0.0003, 0.8343, 0.5608], ["Si", 0.9995, 0.3342, 0.5601], ["C", 0.1667, 0.5, 0.5459], ["C", 0.3333, 0.8333, 0.5459], ["C", 0.1667, 1.0, 0.5459], ["C", 0.3333, 0.3333, 0.5459], ["C", 0.5, 0.6667, 0.5459], ["C", 0.5, 0.1667, 0.5459], ["C", 0.6667, 0.5, 0.5459], ["C", 0.8333, 0.8333, 0.5459], ["C", 0.6667, 1.0, 0.5459], ["C", 0.8333, 0.3333, 0.5459], ["C", 0.0, 0.6667, 0.5459], ["C", 0.0, 0.1667, 0.5459], ["Si", 0.1667, 0.5, 0.5033], ["Si", 0.3333, 0.8333, 0.5033], ["Si", 0.1667, 1.0, 0.5033], ["Si", 0.3333, 0.3333, 0.5033], ["Si", 0.5, 0.6667, 0.5033], ["Si", 0.5, 0.1667, 0.5033], ["Si", 0.6667, 0.5, 0.5033], ["Si", 0.8333, 0.8333, 0.5033], ["Si", 0.6667, 1.0, 0.5033], ["Si", 0.8333, 0.3333, 0.5033], ["Si", 0.0, 0.6667, 0.5033], ["Si", 0.0, 0.1667, 0.5033], ["C", 0.1667, 0.6667, 0.4891], ["C", 0.3333, 0.0, 0.4891], ["C", 0.1667, 0.1667, 0.4891], ["C", 0.3333, 0.5, 0.4891], ["C", 0.5, 0.8333, 0.4891], ["C", 0.5, 0.3333, 0.4891], ["C", 0.6667, 0.6667, 0.4891], ["C", 0.8333, 0.0, 0.4891], ["C", 0.6667, 0.1667, 0.4891], ["C", 0.8333, 0.5, 0.4891], ["C", 0.0, 0.8333, 0.4891], ["C", 0.0, 0.3333, 0.4891], ["Si", 0.1667, 0.6667, 0.4466], ["Si", 0.3333, 0.0, 0.4466], ["Si", 0.1667, 0.1667, 0.4466], ["Si", 0.3333, 0.5, 0.4466], ["Si", 0.5, 0.8333, 0.4466], ["Si", 0.5, 0.3333, 0.4466], ["Si", 0.6667, 0.6667, 0.4466], ["Si", 0.8333, 0.0, 0.4466], ["Si", 0.6667, 0.1667, 0.4466], ["Si", 0.8333, 0.5, 0.4466], ["Si", 0.0, 0.8333, 0.4466], ["Si", 0.0, 0.3333, 0.4466], ["C", 1.0, 0.5, 0.4326], ["C", 0.1667, 0.8333, 0.4326], ["C", 0.0, 0.0, 0.4326], ["C", 0.1667, 0.3333, 0.4326], ["C", 0.3333, 0.6667, 0.4326], ["C", 0.3333, 0.1667, 0.4326], ["C", 0.5, 0.5, 0.4326], ["C", 0.6667, 0.8333, 0.4326], ["C", 0.5, 1.0, 0.4326], ["C", 0.6667, 0.3333, 0.4326], ["C", 0.8333, 0.6667, 0.4326], ["C", 0.8333, 0.1667, 0.4326], ["Si", 1.0, 0.5, 0.39], ["Si", 0.1667, 0.8333, 0.39], ["Si", 0.0, 0.0, 0.39], ["Si", 0.1667, 0.3333, 0.39], ["Si", 0.3333, 0.6667, 0.39], ["Si", 0.3333, 0.1667, 0.39], ["Si", 0.5, 0.5, 0.39], ["Si", 0.6667, 0.8333, 0.39], ["Si", 0.5, 1.0, 0.39], ["Si", 0.6667, 0.3333, 0.39], ["Si", 0.8333, 0.6667, 0.39], ["Si", 0.8333, 0.1667, 0.39], ["C", 0.1667, 0.6667, 0.3758], ["C", 0.3333, 0.0, 0.3758], ["C", 0.1667, 0.1667, 0.3758], ["C", 0.3333, 0.5, 0.3758], ["C", 0.5, 0.8333, 0.3758], ["C", 0.5, 0.3333, 0.3758], ["C", 0.6667, 0.6667, 0.3758], ["C", 0.8333, 0.0, 0.3758], ["C", 0.6667, 0.1667, 0.3758], ["C", 0.8333, 0.5, 0.3758], ["C", 0.0, 0.8333, 0.3758], ["C", 0.0, 0.3333, 0.3758], ["H", 0.1667, 0.6667, 0.3517], ["H", 0.3333, 0.0, 0.3517], ["H", 0.1667, 0.1667, 0.3517], ["H", 0.3333, 0.5, 0.3517], ["H", 0.5, 0.8333, 0.3517], ["H", 0.5, 0.3333, 0.3517], ["H", 0.6667, 0.6667, 0.3517], ["H", 0.8333, 0.0, 0.3517], ["H", 0.6667, 0.1667, 0.3517], ["H", 0.8333, 0.5, 0.3517], ["H", 0.0, 0.8333, 0.3517], ["H", 0.0, 0.3333, 0.3517], ["Si", 0.0031, 0.5027, 0.9992], ["Si", 0.1724, 0.8389, 0.9982], ["Si", 0.0035, 0.0004, 0.9993], ["Si", 0.1649, 0.3349, 0.0006], ["Si", 0.3297, 0.6679, 0.0011], ["Si", 0.3335, 0.17, 0.002], ["Si", 0.494, 0.5007, 0.0021], ["Si", 0.6689, 0.838, 0.9988], ["Si", 0.4986, 0.9988, 0.0015], ["Si", 0.6648, 0.3315, 0.0005], ["Si", 0.8235, 0.6585, 0.9971], ["Si", 0.8432, 0.1678, 0.0001], ["C", 0.166, 0.6714, 0.0144], ["C", 0.3341, 0.0025, 0.015], ["C", 0.1659, 0.1687, 0.0148], ["C", 0.3292, 0.5009, 0.0147], ["C", 0.4999, 0.8334, 0.0141], ["C", 0.5014, 0.3359, 0.0152], ["C", 0.6645, 0.6681, 0.0134], ["C", 0.8365, 0.9991, 0.0144], ["C", 0.6695, 0.1661, 0.0128], ["C", 0.8323, 0.4984, 0.0129], ["C", 0.9981, 0.8291, 0.0109], ["C", 0.002, 0.337, 0.0149], ["Si", 0.1662, 0.6679, 0.0566], ["Si", 0.333, 0.9997, 0.0571], ["Si", 0.1658, 0.167, 0.057], ["Si", 0.3322, 0.5, 0.0571], ["Si", 0.5001, 0.8332, 0.0567], ["Si", 0.5006, 0.3339, 0.0573], ["Si", 0.6669, 0.6675, 0.0562], ["Si", 0.8342, 0.9996, 0.0565], ["Si", 0.6675, 0.1668, 0.0564], ["Si", 0.8332, 0.5, 0.0561], ["Si", 0.9993, 0.8319, 0.0554], ["Si", 0.0005, 0.334, 0.0568], ["C", 0.1667, 0.5, 0.0707], ["C", 0.3333, 0.8333, 0.0707], ["C", 0.1667, 1.0, 0.0707], ["C", 0.3333, 0.3333, 0.0707], ["C", 0.5, 0.6667, 0.0707], ["C", 0.5, 0.1667, 0.0707], ["C", 0.6667, 0.5, 0.0707], ["C", 0.8333, 0.8333, 0.0707], ["C", 0.6667, 1.0, 0.0707], ["C", 0.8333, 0.3333, 0.0707], ["C", 0.0, 0.6667, 0.0707], ["C", 0.0, 0.1667, 0.0707], ["Si", 0.1667, 0.5, 0.1133], ["Si", 0.3333, 0.8333, 0.1133], ["Si", 0.1667, 1.0, 0.1133], ["Si", 0.3333, 0.3333, 0.1133], ["Si", 0.5, 0.6667, 0.1133], ["Si", 0.5, 0.1667, 0.1133], ["Si", 0.6667, 0.5, 0.1133], ["Si", 0.8333, 0.8333, 0.1133], ["Si", 0.6667, 1.0, 0.1133], ["Si", 0.8333, 0.3333, 0.1133], ["Si", 0.0, 0.6667, 0.1133], ["Si", 0.0, 0.1667, 0.1133], ["C", 0.1667, 0.6667, 0.1275], ["C", 0.3333, 0.0, 0.1275], ["C", 0.1667, 0.1667, 0.1275], ["C", 0.3333, 0.5, 0.1275], ["C", 0.5, 0.8333, 0.1275], ["C", 0.5, 0.3333, 0.1275], ["C", 0.6667, 0.6667, 0.1275], ["C", 0.8333, 0.0, 0.1275], ["C", 0.6667, 0.1667, 0.1275], ["C", 0.8333, 0.5, 0.1275], ["C", 0.0, 0.8333, 0.1275], ["C", 0.0, 0.3333, 0.1275], ["Si", 0.1667, 0.6667, 0.17], ["Si", 0.3333, 0.0, 0.17], ["Si", 0.1667, 0.1667, 0.17], ["Si", 0.3333, 0.5, 0.17], ["Si", 0.5, 0.8333, 0.17], ["Si", 0.5, 0.3333, 0.17], ["Si", 0.6667, 0.6667, 0.17], ["Si", 0.8333, 0.0, 0.17], ["Si", 0.6667, 0.1667, 0.17], ["Si", 0.8333, 0.5, 0.17], ["Si", 0.0, 0.8333, 0.17], ["Si", 0.0, 0.3333, 0.17], ["C", 1.0, 0.5, 0.184], ["C", 0.1667, 0.8333, 0.184], ["C", 0.0, 0.0, 0.184], ["C", 0.1667, 0.3333, 0.184], ["C", 0.3333, 0.6667, 0.184], ["C", 0.3333, 0.1667, 0.184], ["C", 0.5, 0.5, 0.184], ["C", 0.6667, 0.8333, 0.184], ["C", 0.5, 1.0, 0.184], ["C", 0.6667, 0.3333, 0.184], ["C", 0.8333, 0.6667, 0.184], ["C", 0.8333, 0.1667, 0.184], ["Si", 1.0, 0.5, 0.2266], ["Si", 0.1667, 0.8333, 0.2266], ["Si", 0.0, 0.0, 0.2266], ["Si", 0.1667, 0.3333, 0.2266], ["Si", 0.3333, 0.6667, 0.2266], ["Si", 0.3333, 0.1667, 0.2266], ["Si", 0.5, 0.5, 0.2266], ["Si", 0.6667, 0.8333, 0.2266], ["Si", 0.5, 1.0, 0.2266], ["Si", 0.6667, 0.3333, 0.2266], ["Si", 0.8333, 0.6667, 0.2266], ["Si", 0.8333, 0.1667, 0.2266], ["C", 0.1667, 0.6667, 0.2408], ["C", 0.3333, 0.0, 0.2408], ["C", 0.1667, 0.1667, 0.2408], ["C", 0.3333, 0.5, 0.2408], ["C", 0.5, 0.8333, 0.2408], ["C", 0.5, 0.3333, 0.2408], ["C", 0.6667, 0.6667, 0.2408], ["C", 0.8333, 0.0, 0.2408], ["C", 0.6667, 0.1667, 0.2408], ["C", 0.8333, 0.5, 0.2408], ["C", 0.0, 0.8333, 0.2408], ["C", 0.0, 0.3333, 0.2408], ["H", 0.1667, 0.6667, 0.2649], ["H", 0.3333, 0.0, 0.2649], ["H", 0.1667, 0.1667, 0.2649], ["H", 0.3333, 0.5, 0.2649], ["H", 0.5, 0.8333, 0.2649], ["H", 0.5, 0.3333, 0.2649], ["H", 0.6667, 0.6667, 0.2649], ["H", 0.8333, 0.0, 0.2649], ["H", 0.6667, 0.1667, 0.2649], ["H", 0.8333, 0.5, 0.2649], ["H", 0.0, 0.8333, 0.2649], ["H", 0.0, 0.3333, 0.2649], ["O", 0.1978, 0.8476, 0.6525], ["O", 0.9048, 0.225, 0.7617], ["O", 0.179, 0.5262, 0.862], ["O", 0.1802, 0.1892, 0.9201], ["O", 0.1652, 0.8723, 0.7533], ["Ga", 0.4072, 0.5299, 0.7862], ["Al", 0.3599, 0.6673, 0.8915], ["Al", 0.0088, 0.4814, 0.878], ["O", 0.7043, 0.9206, 0.7581], ["O", 0.3233, 0.5172, 0.6983], ["O", 0.2407, 0.4049, 0.7576], ["O", 0.6148, 0.434, 0.8655], ["Al", 0.8324, 0.1969, 0.8942], ["Al", 0.1401, 0.4994, 0.9371], ["O", 0.8231, 0.0783, 0.7005], ["Ga", 0.1381, 0.0777, 0.8813], ["O", 0.6292, 0.4553, 0.7598], ["Al", 0.9975, 0.8427, 0.7345], ["O", 0.3054, 0.0812, 0.8061], ["O", 0.4979, 0.1365, 0.7587], ["O", 0.8208, 0.5361, 0.8251], ["O", 0.014, 0.3889, 0.7018], ["O", 0.1233, 0.2061, 0.702], ["Ga", 0.6057, 0.6032, 0.8545], ["O", 0.1374, 0.9308, 0.9054], ["O", 0.845, 0.3305, 0.8655], ["O", 0.4079, 0.1162, 0.9164], ["O", 0.3331, 0.1742, 0.9658], ["O", 0.6734, 0.8501, 0.9626], ["O", 0.3509, 0.8291, 0.8635], ["Al", 0.073, 0.3875, 0.7674], ["Al", 0.5514, 0.153, 0.9404], ["Al", 0.1497, 0.0798, 0.679], ["Al", 0.8547, 0.892, 0.7819], ["O", 0.2, 0.6992, 0.6968], ["Al", 0.982, 0.2236, 0.6793], ["O", 0.5387, 0.8316, 0.7013], ["O", 0.7806, 0.6193, 0.9613], ["Al", 0.3565, 0.9742, 0.7405], ["O", 0.3769, 0.8213, 0.7549], ["O", 0.3139, 0.6686, 0.9646], ["Al", 0.6751, 0.9838, 0.6741], ["O", 0.873, 0.1664, 0.9647], ["Al", 0.3419, 0.8185, 0.942], ["Ga", 0.6757, 0.4967, 0.7987], ["O", 0.9882, 0.0013, 0.7532], ["Al", 0.1836, 0.7189, 0.764], ["O", 0.1887, 0.7677, 0.8033], ["Al", 0.5553, 0.2993, 0.7347], ["O", 0.2969, 0.51, 0.9176], ["O", 0.318, 0.6182, 0.8077], ["Al", 0.9265, 0.7209, 0.8428], ["Al", 0.1756, 0.5324, 0.6784], ["O", 0.1357, 0.3538, 0.6539], ["Al", 0.2195, 0.0398, 0.9386], ["O", 0.8224, 0.7421, 0.7564], ["Al", 0.5376, 0.0009, 0.8578], ["Ga", 0.5043, 0.6493, 0.68], ["O", 0.7954, 0.7744, 0.8557], ["Al", 0.3545, 0.2438, 0.8258], ["O", 0.6428, 0.6098, 0.7017], ["O", 0.0377, 0.3522, 0.8079], ["O", 0.5264, 0.5154, 0.6537], ["O", 0.4904, 0.9941, 0.9636], ["Al", 0.4782, 0.2646, 0.8866], ["O", 0.1184, 0.8788, 0.8499], ["O", 0.3441, 0.6774, 0.6535], ["Al", 0.3495, 0.8566, 0.6781], ["Al", 0.1493, 0.9113, 0.8101], ["O", 0.0037, 0.0414, 0.6537], ["Al", 0.1627, 0.8016, 0.883], ["O", 0.8357, 0.013, 0.8103], ["O", 0.7121, 0.0228, 0.8657], ["O", 0.6823, 0.1406, 0.9195], ["O", 0.6668, 0.3573, 0.6534], ["O", 0.8223, 0.1571, 0.6525], ["Al", 0.8322, 0.9635, 0.8498], ["O", 0.3184, 0.2096, 0.8645], ["O", 0.0318, 0.0168, 0.9624], ["Al", 0.2, 0.4521, 0.8291], ["O", 0.9939, 0.6394, 0.8731], ["Al", 0.8574, 0.1896, 0.8017], ["O", 0.5852, 0.5967, 0.8105], ["O", 0.4763, 0.4837, 0.9652], ["O", 0.4834, 0.6573, 0.8673], ["O", 0.4066, 0.3042, 0.7221], ["O", 0.0292, 0.5385, 0.6538], ["Al", 0.6814, 0.5007, 0.6757], ["Al", 0.3288, 0.3763, 0.9344], ["Ga", 0.0421, 0.7293, 0.6792], ["O", 0.4847, 0.8372, 0.9161], ["O", 0.3068, 0.3745, 0.817], ["O", 0.0067, 0.0934, 0.8599], ["O", 0.0192, 0.5063, 0.9633], ["Al", 0.3388, 0.7827, 0.8232], ["O", 0.487, 0.9638, 0.8176], ["Al", 0.6216, 0.4743, 0.9469], ["O", 0.1651, 0.3386, 0.9622], ["Ga", 0.6773, 0.9587, 0.9303], ["O", 0.9402, 0.6553, 0.7155], ["O", 0.8696, 0.0631, 0.9134], ["Ga", 0.9146, 0.4716, 0.7195], ["Al", 0.5192, 0.1328, 0.7992], ["O", 0.6642, 0.8321, 0.6532], ["O", 0.6393, 0.3218, 0.9621], ["O", 0.7156, 0.224, 0.8105], ["Al", 0.7043, 0.3408, 0.844], ["O", 0.2091, 0.8701, 0.9607], ["O", 0.5154, 0.9808, 0.6544], ["Al", 0.2789, 0.3581, 0.7196], ["O", 0.3027, 0.1556, 0.6551], ["O", 0.3905, 0.9967, 0.7037], ["Al", 0.0074, 0.1512, 0.942], ["O", 0.5139, 0.6411, 0.753], ["Ga", 0.8677, 0.0655, 0.7384], ["Al", 0.6594, 0.6146, 0.7402], ["O", 0.496, 0.3911, 0.9172], ["O", 0.0707, 0.9122, 0.6982], ["O", 0.846, 0.6571, 0.656], ["O", 0.9599, 0.839, 0.8065], ["O", 0.5395, 0.3063, 0.8138], ["O", 0.2119, 0.6997, 0.9122], ["O", 0.7137, 0.3843, 0.7112], ["Al", 0.5313, 0.8108, 0.7416], ["O", 0.5567, 0.1737, 0.8639], ["O", 0.0527, 0.5363, 0.7565], ["O", 0.9994, 0.3732, 0.9104]]}, "structure_after_r2scan": {"lattice_angstrom": [[9.228, 5.328, 0.0], [-9.228, 5.328, 0.0], [0.0, 0.0, 44.442]], "sites_fractional": [["Si", 0.0029, 0.5052, 0.617], ["Si", 0.1741, 0.8363, 0.6156], ["Si", 0.0008, 0.008, 0.6172], ["Si", 0.1619, 0.3355, 0.617], ["Si", 0.3365, 0.6686, 0.6156], ["Si", 0.3276, 0.1641, 0.6189], ["Si", 0.5013, 0.5009, 0.6152], ["Si", 0.668, 0.8317, 0.6157], ["Si", 0.5038, 0.9984, 0.6174], ["Si", 0.6672, 0.3389, 0.6185], ["Si", 0.8393, 0.6695, 0.6163], ["Si", 0.8315, 0.167, 0.6161], ["C", 0.1699, 0.6684, 0.6017], ["C", 0.3387, 0.0032, 0.6032], ["C", 0.1669, 0.1711, 0.6026], ["C", 0.333, 0.5001, 0.603], ["C", 0.5022, 0.8335, 0.6018], ["C", 0.4972, 0.3313, 0.6036], ["C", 0.6705, 0.6673, 0.602], ["C", 0.8327, 0.0005, 0.6021], ["C", 0.6657, 0.1695, 0.604], ["C", 0.8355, 0.5019, 0.6025], ["C", 0.0048, 0.8391, 0.604], ["C", 0.9972, 0.3352, 0.6024], ["Si", 0.1672, 0.6668, 0.5597], ["Si", 0.3349, 0.0009, 0.5604], ["Si", 0.1669, 0.1678, 0.5604], ["Si", 0.3328, 0.4994, 0.5601], ["Si", 0.5001, 0.8334, 0.5597], ["Si", 0.499, 0.3321, 0.5607], ["Si", 0.6677, 0.6669, 0.5598], ["Si", 0.8334, 1.0, 0.5599], ["Si", 0.6661, 0.1674, 0.5606], ["Si", 0.8336, 0.4998, 0.5602], ["Si", 0.0008, 0.8345, 0.5605], ["Si", 0.999, 0.3335, 0.5601], ["C", 0.1667, 0.5, 0.5459], ["C", 0.3333, 0.8333, 0.5459], ["C", 0.1667, 1.0, 0.5459], ["C", 0.3333, 0.3333, 0.5459], ["C", 0.5, 0.6667, 0.5459], ["C", 0.5, 0.1667, 0.5459], ["C", 0.6667, 0.5, 0.5459], ["C", 0.8333, 0.8333, 0.5459], ["C", 0.6667, 1.0, 0.5459], ["C", 0.8333, 0.3333, 0.5459], ["C", 0.0, 0.6667, 0.5459], ["C", 0.0, 0.1667, 0.5459], ["Si", 0.1667, 0.5, 0.5033], ["Si", 0.3333, 0.8333, 0.5033], ["Si", 0.1667, 1.0, 0.5033], ["Si", 0.3333, 0.3333, 0.5033], ["Si", 0.5, 0.6667, 0.5033], ["Si", 0.5, 0.1667, 0.5033], ["Si", 0.6667, 0.5, 0.5033], ["Si", 0.8333, 0.8333, 0.5033], ["Si", 0.6667, 1.0, 0.5033], ["Si", 0.8333, 0.3333, 0.5033], ["Si", 0.0, 0.6667, 0.5033], ["Si", 0.0, 0.1667, 0.5033], ["C", 0.1667, 0.6667, 0.4891], ["C", 0.3333, 0.0, 0.4891], ["C", 0.1667, 0.1667, 0.4891], ["C", 0.3333, 0.5, 0.4891], ["C", 0.5, 0.8333, 0.4891], ["C", 0.5, 0.3333, 0.4891], ["C", 0.6667, 0.6667, 0.4891], ["C", 0.8333, 0.0, 0.4891], ["C", 0.6667, 0.1667, 0.4891], ["C", 0.8333, 0.5, 0.4891], ["C", 0.0, 0.8333, 0.4891], ["C", 0.0, 0.3333, 0.4891], ["Si", 0.1667, 0.6667, 0.4466], ["Si", 0.3333, 0.0, 0.4466], ["Si", 0.1667, 0.1667, 0.4466], ["Si", 0.3333, 0.5, 0.4466], ["Si", 0.5, 0.8333, 0.4466], ["Si", 0.5, 0.3333, 0.4466], ["Si", 0.6667, 0.6667, 0.4466], ["Si", 0.8333, 0.0, 0.4466], ["Si", 0.6667, 0.1667, 0.4466], ["Si", 0.8333, 0.5, 0.4466], ["Si", 0.0, 0.8333, 0.4466], ["Si", 0.0, 0.3333, 0.4466], ["C", 1.0, 0.5, 0.4326], ["C", 0.1667, 0.8333, 0.4326], ["C", 0.0, 0.0, 0.4326], ["C", 0.1667, 0.3333, 0.4326], ["C", 0.3333, 0.6667, 0.4326], ["C", 0.3333, 0.1667, 0.4326], ["C", 0.5, 0.5, 0.4326], ["C", 0.6667, 0.8333, 0.4326], ["C", 0.5, 1.0, 0.4326], ["C", 0.6667, 0.3333, 0.4326], ["C", 0.8333, 0.6667, 0.4326], ["C", 0.8333, 0.1667, 0.4326], ["Si", 1.0, 0.5, 0.39], ["Si", 0.1667, 0.8333, 0.39], ["Si", 0.0, 0.0, 0.39], ["Si", 0.1667, 0.3333, 0.39], ["Si", 0.3333, 0.6667, 0.39], ["Si", 0.3333, 0.1667, 0.39], ["Si", 0.5, 0.5, 0.39], ["Si", 0.6667, 0.8333, 0.39], ["Si", 0.5, 1.0, 0.39], ["Si", 0.6667, 0.3333, 0.39], ["Si", 0.8333, 0.6667, 0.39], ["Si", 0.8333, 0.1667, 0.39], ["C", 0.1667, 0.6667, 0.3758], ["C", 0.3333, 0.0, 0.3758], ["C", 0.1667, 0.1667, 0.3758], ["C", 0.3333, 0.5, 0.3758], ["C", 0.5, 0.8333, 0.3758], ["C", 0.5, 0.3333, 0.3758], ["C", 0.6667, 0.6667, 0.3758], ["C", 0.8333, 0.0, 0.3758], ["C", 0.6667, 0.1667, 0.3758], ["C", 0.8333, 0.5, 0.3758], ["C", 0.0, 0.8333, 0.3758], ["C", 0.0, 0.3333, 0.3758], ["H", 0.1667, 0.6667, 0.3517], ["H", 0.3333, 0.0, 0.3517], ["H", 0.1667, 0.1667, 0.3517], ["H", 0.3333, 0.5, 0.3517], ["H", 0.5, 0.8333, 0.3517], ["H", 0.5, 0.3333, 0.3517], ["H", 0.6667, 0.6667, 0.3517], ["H", 0.8333, 0.0, 0.3517], ["H", 0.6667, 0.1667, 0.3517], ["H", 0.8333, 0.5, 0.3517], ["H", 0.0, 0.8333, 0.3517], ["H", 0.0, 0.3333, 0.3517], ["Si", 0.001, 0.4993, 0.999], ["Si", 0.1702, 0.8352, 0.9984], ["Si", 0.0014, 0.9974, 0.9995], ["Si", 0.1629, 0.3318, 0.0007], ["Si", 0.3283, 0.6649, 0.0009], ["Si", 0.3316, 0.1672, 0.0018], ["Si", 0.4926, 0.4976, 0.0015], ["Si", 0.6671, 0.8338, 0.9991], ["Si", 0.4967, 0.9948, 0.0015], ["Si", 0.6629, 0.3276, 0.0003], ["Si", 0.8207, 0.6542, 0.9967], ["Si", 0.8405, 0.1646, 0.0], ["C", 0.1643, 0.6681, 0.0143], ["C", 0.3328, 1.0, 0.0148], ["C", 0.1644, 0.1661, 0.0148], ["C", 0.3284, 0.4982, 0.0144], ["C", 0.4985, 0.8303, 0.0142], ["C", 0.4999, 0.3333, 0.0148], ["C", 0.6628, 0.6647, 0.0133], ["C", 0.8347, 0.9965, 0.0144], ["C", 0.6674, 0.1629, 0.0127], ["C", 0.8308, 0.4952, 0.0127], ["C", 0.9958, 0.8259, 0.0108], ["C", 0.9999, 0.3339, 0.0148], ["Si", 0.1659, 0.6674, 0.0565], ["Si", 0.3328, 0.9994, 0.057], ["Si", 0.1657, 0.1667, 0.0569], ["Si", 0.3321, 0.4996, 0.057], ["Si", 0.4997, 0.8326, 0.0567], ["Si", 0.5003, 0.3335, 0.0571], ["Si", 0.6665, 0.6667, 0.0561], ["Si", 0.834, 0.9992, 0.0565], ["Si", 0.6672, 0.1663, 0.0564], ["Si", 0.833, 0.4993, 0.0559], ["Si", 0.9987, 0.8311, 0.0554], ["Si", 0.0002, 0.3335, 0.0568], ["C", 0.1667, 0.5, 0.0707], ["C", 0.3333, 0.8333, 0.0707], ["C", 0.1667, 1.0, 0.0707], ["C", 0.3333, 0.3333, 0.0707], ["C", 0.5, 0.6667, 0.0707], ["C", 0.5, 0.1667, 0.0707], ["C", 0.6667, 0.5, 0.0707], ["C", 0.8333, 0.8333, 0.0707], ["C", 0.6667, 1.0, 0.0707], ["C", 0.8333, 0.3333, 0.0707], ["C", 0.0, 0.6667, 0.0707], ["C", 0.0, 0.1667, 0.0707], ["Si", 0.1667, 0.5, 0.1133], ["Si", 0.3333, 0.8333, 0.1133], ["Si", 0.1667, 1.0, 0.1133], ["Si", 0.3333, 0.3333, 0.1133], ["Si", 0.5, 0.6667, 0.1133], ["Si", 0.5, 0.1667, 0.1133], ["Si", 0.6667, 0.5, 0.1133], ["Si", 0.8333, 0.8333, 0.1133], ["Si", 0.6667, 1.0, 0.1133], ["Si", 0.8333, 0.3333, 0.1133], ["Si", 0.0, 0.6667, 0.1133], ["Si", 0.0, 0.1667, 0.1133], ["C", 0.1667, 0.6667, 0.1275], ["C", 0.3333, 0.0, 0.1275], ["C", 0.1667, 0.1667, 0.1275], ["C", 0.3333, 0.5, 0.1275], ["C", 0.5, 0.8333, 0.1275], ["C", 0.5, 0.3333, 0.1275], ["C", 0.6667, 0.6667, 0.1275], ["C", 0.8333, 0.0, 0.1275], ["C", 0.6667, 0.1667, 0.1275], ["C", 0.8333, 0.5, 0.1275], ["C", 0.0, 0.8333, 0.1275], ["C", 0.0, 0.3333, 0.1275], ["Si", 0.1667, 0.6667, 0.17], ["Si", 0.3333, 0.0, 0.17], ["Si", 0.1667, 0.1667, 0.17], ["Si", 0.3333, 0.5, 0.17], ["Si", 0.5, 0.8333, 0.17], ["Si", 0.5, 0.3333, 0.17], ["Si", 0.6667, 0.6667, 0.17], ["Si", 0.8333, 0.0, 0.17], ["Si", 0.6667, 0.1667, 0.17], ["Si", 0.8333, 0.5, 0.17], ["Si", 0.0, 0.8333, 0.17], ["Si", 0.0, 0.3333, 0.17], ["C", 1.0, 0.5, 0.184], ["C", 0.1667, 0.8333, 0.184], ["C", 0.0, 0.0, 0.184], ["C", 0.1667, 0.3333, 0.184], ["C", 0.3333, 0.6667, 0.184], ["C", 0.3333, 0.1667, 0.184], ["C", 0.5, 0.5, 0.184], ["C", 0.6667, 0.8333, 0.184], ["C", 0.5, 1.0, 0.184], ["C", 0.6667, 0.3333, 0.184], ["C", 0.8333, 0.6667, 0.184], ["C", 0.8333, 0.1667, 0.184], ["Si", 1.0, 0.5, 0.2266], ["Si", 0.1667, 0.8333, 0.2266], ["Si", 0.0, 0.0, 0.2266], ["Si", 0.1667, 0.3333, 0.2266], ["Si", 0.3333, 0.6667, 0.2266], ["Si", 0.3333, 0.1667, 0.2266], ["Si", 0.5, 0.5, 0.2266], ["Si", 0.6667, 0.8333, 0.2266], ["Si", 0.5, 1.0, 0.2266], ["Si", 0.6667, 0.3333, 0.2266], ["Si", 0.8333, 0.6667, 0.2266], ["Si", 0.8333, 0.1667, 0.2266], ["C", 0.1667, 0.6667, 0.2408], ["C", 0.3333, 0.0, 0.2408], ["C", 0.1667, 0.1667, 0.2408], ["C", 0.3333, 0.5, 0.2408], ["C", 0.5, 0.8333, 0.2408], ["C", 0.5, 0.3333, 0.2408], ["C", 0.6667, 0.6667, 0.2408], ["C", 0.8333, 0.0, 0.2408], ["C", 0.6667, 0.1667, 0.2408], ["C", 0.8333, 0.5, 0.2408], ["C", 0.0, 0.8333, 0.2408], ["C", 0.0, 0.3333, 0.2408], ["H", 0.1667, 0.6667, 0.2649], ["H", 0.3333, 0.0, 0.2649], ["H", 0.1667, 0.1667, 0.2649], ["H", 0.3333, 0.5, 0.2649], ["H", 0.5, 0.8333, 0.2649], ["H", 0.5, 0.3333, 0.2649], ["H", 0.6667, 0.6667, 0.2649], ["H", 0.8333, 0.0, 0.2649], ["H", 0.6667, 0.1667, 0.2649], ["H", 0.8333, 0.5, 0.2649], ["H", 0.0, 0.8333, 0.2649], ["H", 0.0, 0.3333, 0.2649], ["O", 0.1926, 0.8354, 0.6525], ["O", 0.9044, 0.1922, 0.7618], ["O", 0.1604, 0.503, 0.8605], ["O", 0.1753, 0.1844, 0.9201], ["O", 0.1488, 0.8295, 0.7517], ["Ga", 0.4003, 0.499, 0.7859], ["Al", 0.3624, 0.6588, 0.8906], ["Al", 0.9952, 0.4545, 0.8783], ["O", 0.6992, 0.8911, 0.7575], ["O", 0.3204, 0.5002, 0.6982], ["O", 0.239, 0.3749, 0.7571], ["O", 0.6077, 0.4019, 0.8651], ["Al", 0.8217, 0.1714, 0.8934], ["Al", 0.1329, 0.4823, 0.9379], ["O", 0.8257, 0.0544, 0.6997], ["Ga", 0.1316, 0.0731, 0.8833], ["O", 0.6181, 0.4246, 0.7589], ["Al", 0.9845, 0.8067, 0.7337], ["O", 0.2878, 0.0475, 0.8082], ["O", 0.4731, 0.0996, 0.7596], ["O", 0.8112, 0.5031, 0.8247], ["O", 0.0151, 0.3674, 0.7007], ["O", 0.1268, 0.1858, 0.7016], ["Ga", 0.594, 0.5676, 0.8544], ["O", 0.1176, 0.9193, 0.9073], ["O", 0.8361, 0.3016, 0.8651], ["O", 0.3996, 0.0982, 0.9169], ["O", 0.3282, 0.1699, 0.9654], ["O", 0.672, 0.8406, 0.9629], ["O", 0.3741, 0.7958, 0.8617], ["Al", 0.0702, 0.3552, 0.7673], ["Al", 0.548, 0.1425, 0.9403], ["Al", 0.1463, 0.0544, 0.6791], ["Al", 0.8491, 0.8598, 0.7816], ["O", 0.1955, 0.6812, 0.6964], ["Al", 0.9849, 0.2022, 0.6787], ["O", 0.5335, 0.818, 0.7016], ["O", 0.776, 0.611, 0.961], ["Al", 0.3394, 0.9391, 0.7404], ["O", 0.3677, 0.7913, 0.7546], ["O", 0.3109, 0.6637, 0.9644], ["Al", 0.6732, 0.975, 0.6744], ["O", 0.8678, 0.1606, 0.9645], ["Al", 0.3385, 0.8109, 0.9414], ["Ga", 0.6672, 0.4644, 0.7977], ["O", 0.9799, 0.9663, 0.7525], ["Al", 0.1757, 0.6858, 0.7649], ["O", 0.1844, 0.7403, 0.8036], ["Al", 0.5483, 0.2609, 0.7349], ["O", 0.2897, 0.5019, 0.9177], ["O", 0.3108, 0.5884, 0.8068], ["Al", 0.9088, 0.6836, 0.8432], ["Al", 0.1698, 0.5127, 0.6787], ["O", 0.1368, 0.345, 0.6535], ["Al", 0.2098, 0.0291, 0.9402], ["O", 0.8133, 0.7073, 0.7563], ["Al", 0.535, 0.9731, 0.8563], ["Ga", 0.4947, 0.6421, 0.6799], ["O", 0.782, 0.7425, 0.8557], ["Al", 0.3438, 0.2141, 0.8258], ["O", 0.6393, 0.5996, 0.7011], ["O", 0.0315, 0.3204, 0.8077], ["O", 0.5213, 0.5175, 0.6522], ["O", 0.4877, 0.9855, 0.9636], ["Al", 0.4718, 0.2399, 0.8865], ["O", 0.1016, 0.8282, 0.8519], ["O", 0.3417, 0.669, 0.6534], ["Al", 0.3422, 0.842, 0.6777], ["Al", 0.1385, 0.876, 0.8131], ["O", 0.0045, 0.0348, 0.6537], ["Al", 0.1125, 0.7674, 0.8891], ["O", 0.8273, 0.9802, 0.8099], ["O", 0.7088, 0.9976, 0.8652], ["O", 0.6749, 0.1247, 0.919], ["O", 0.6691, 0.365, 0.6547], ["O", 0.8221, 0.1499, 0.653], ["Al", 0.8234, 0.9324, 0.8493], ["O", 0.3111, 0.1859, 0.865], ["O", 0.0296, 0.0134, 0.9625], ["Al", 0.1916, 0.4259, 0.8292], ["O", 0.957, 0.5999, 0.8781], ["Al", 0.8515, 0.1589, 0.8011], ["O", 0.5769, 0.5642, 0.8104], ["O", 0.4739, 0.4779, 0.9643], ["O", 0.4679, 0.6093, 0.8691], ["O", 0.4162, 0.2915, 0.72], ["O", 0.024, 0.5287, 0.6537], ["Al", 0.6787, 0.5202, 0.6702], ["Al", 0.3278, 0.3701, 0.9338], ["Ga", 0.0352, 0.7005, 0.6786], ["O", 0.4813, 0.8228, 0.9164], ["O", 0.2981, 0.3462, 0.8174], ["O", 0.9983, 0.0633, 0.8588], ["O", 0.016, 0.5011, 0.963], ["Al", 0.3368, 0.754, 0.8226], ["O", 0.4807, 0.9374, 0.8161], ["Al", 0.6181, 0.4651, 0.9463], ["O", 0.1604, 0.3329, 0.9621], ["Ga", 0.6717, 0.9454, 0.931], ["O", 0.9167, 0.6104, 0.7127], ["O", 0.8647, 0.0479, 0.9139], ["Ga", 0.903, 0.4309, 0.7205], ["Al", 0.5113, 0.1029, 0.7988], ["O", 0.6619, 0.8265, 0.6528], ["O", 0.6354, 0.3125, 0.9618], ["O", 0.7094, 0.1947, 0.8099], ["Al", 0.6941, 0.308, 0.8433], ["O", 0.2051, 0.8643, 0.9608], ["O", 0.5121, 0.9731, 0.6548], ["Al", 0.283, 0.3385, 0.7185], ["O", 0.2983, 0.1411, 0.6548], ["O", 0.3755, 0.9774, 0.7039], ["Al", 0.0016, 0.1465, 0.9421], ["O", 0.5066, 0.6146, 0.7529], ["Ga", 0.8628, 0.0348, 0.7377], ["Al", 0.6483, 0.5838, 0.7397], ["O", 0.4913, 0.3758, 0.9167], ["O", 0.0562, 0.8816, 0.6975], ["O", 0.8442, 0.662, 0.6538], ["O", 0.9507, 0.8058, 0.8074], ["O", 0.5287, 0.2739, 0.8132], ["O", 0.2064, 0.6973, 0.9116], ["O", 0.715, 0.2971, 0.7212], ["Al", 0.5246, 0.7853, 0.7419], ["O", 0.5464, 0.1423, 0.8634], ["O", 0.0499, 0.5043, 0.7566], ["O", 0.9931, 0.3529, 0.911]]}, "definitions": "The barrier for holes is the channel's valence edge less the insulator's, and that for electrons is the insulator's conduction edge less the channel's. By our own rule, the glass's valence edge passes over one filled level for every 20 anions, which in oxides usually puts it 0.2 to 0.7 eV under the highest, and with nitrogen can put it further. Its conduction edge passes over up to as many empty levels that are spread over fewer than ten atoms.", "run_times": ["r²SCAN and HSE06 on the channel's crystal (8 atoms): 8 s on 16 vCPUs (Intel Xeon).", "melt, quench and vibrations of the glass with PET-MAD, 6 runs (125 atoms): 2,874 to 4,564 s each on 4 vCPUs (AMD EPYC).", "r²SCAN relaxation of the glass in the DFT code, 6 runs (125 atoms): 117 to 201 s each on 16 vCPUs (AMD EPYC).", "levels of the glass in the DFT code, once with HSE06 and twice with dielectric-dependent PBE0, 6 runs (125 atoms): 174 to 413 s each on 16 vCPUs (AMD EPYC, Intel Xeon).", "melt and quench of the insulator on the channel with PET-MAD, 10 runs (295 atoms): 849 to 2,560 s each on 16 vCPUs (AMD EPYC, Intel Xeon).", "r²SCAN relaxation of the stack in the DFT code, 10 runs (391 atoms): 155 to 551 s each on 16 vCPUs (AMD EPYC, Intel Xeon)."]}